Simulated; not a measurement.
{"formula": "ZrW4Mo5", "space_group": "P4/mmm", "property": "orbital make-up of the electronic states", "method": {"name": "r²SCAN, with Löwdin's projections of the states", "program": "our DFT code", "known_error": "In our tests on 61 crystals, our DFT code and VASP agreed within 0.05 eV on a centre and 1 point on a share nine times in ten, but another choice of orbitals often changes a share by 10 to 60% of itself, and typically moves a centre by 0.1 eV, or by 0.3 for an early metal's d and 0.7 for a metal's p."}, "notes": ["Our DFT code projects the states on free atoms' orbitals, made orthogonal by Löwdin's method, and our own script averages over energy, so counts and shares are approximate.", "A shell's centre is the mean energy of the middle 80% of its filled states, over all its element's atoms, and its marks are the means around their 10% and 90% points. Its count includes its share of the bonds, so a formally empty shell has one too.", "Energies are from the Fermi level, and states are counted down to −17 eV. A shell may have gaps between its marks, so its centre is a mean and needn't be a level. Weight in a distant band can pull a mark far out, and the centre too.", "Densities of states are of both spins, and are converged to about 5%, except beside narrow peaks and in dips. Those at the Fermi level are averaged over about 0.1 eV, so beside a steep edge they take in its tail.", "The rest of the states lies in shells that aren't named, such as most elements' outer s, or in no orbital, as between the atoms. Most metals' empty p shells aren't projected on, so their neighbours' counts and shares take in part of that weight.", "These states are calculated without spin–orbit coupling, which would split W 5d."], "structure": {"cell": {"a": 3.176, "c": 16.137}, "sites": [["Zr", "1a", 0, 0, 0], ["W", "2g", 0, 0, 0.2053], ["W", "2g", 0, 0, 0.4019], ["Mo", "1d", 0.5, 0.5, 0.5], ["Mo", "2h", 0.5, 0.5, 0.112], ["Mo", "2h", 0.5, 0.5, 0.3056]], "relaxed_in": "r²SCAN", "starting_structure": "a calculated one from the Alexandria database"}, "values": {"filled_shells": {"Zr 4d": {"electrons_per_atom": 3.1, "centre_eV": -1.93, "lower_mark_eV": -3.8, "upper_mark_eV": -0.6}, "W 5d": {"electrons_per_atom": 4.8, "centre_eV": -2.95, "lower_mark_eV": -4.9, "upper_mark_eV": -1.1}, "Mo 4d": {"electrons_per_atom": 5.3, "centre_eV": -2.69, "lower_mark_eV": -4.8, "upper_mark_eV": -0.8}}, "states_at_the_fermi_level_per_eV_per_atom": 0.45, "mean_states_per_eV_per_atom_in_ranges_from_the_fermi_level": {"−1.5 to 0 eV": 0.8, "−0.3 to 0 eV": 0.41, "0 to 0.3 eV": 0.59, "0 to 1.5 eV": 0.68}, "shares_at_the_fermi_level_percent": {"Mo 4d": 56, "W 5d": 19, "Zr 4d": 7, "the rest": 17}, "states_at_the_fermi_level_per_eV_per_atom_of_its_element": {"Zr 4d": 0.33, "W 5d": 0.21, "Mo 4d": 0.5}}, "ground_state": {"method": "r²SCAN", "program": "our DFT code", "energy_above_hull_meV_per_atom": 31, "magnetic_order": "none"}, "notes_on_the_results": {"notes": ["Within 1.5 eV of the Fermi level the density of states, per eV and atom and averaged over about 0.1 eV, is highest (1.28) at the lower end of that range. Within 1.5 eV of the Fermi level it is lowest (0.39) at −0.15 eV."]}, "run_times": {"this_property": ["Our DFT code, r²SCAN single point with density of states (10 atoms, 363 k-points, 1,764-point k-mesh for the density of states): 20 s on 16 vCPUs (AMD EPYC)."]}}